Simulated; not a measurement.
{"formula": "Ba2PtZn6", "space_group": "P-3m1", "property": "electric field gradients and quadrupole couplings", "method": {"name": "r²SCAN", "program": "our DFT code", "known_error": "In our tests on 74 crystals, 83 quadrupole couplings of various elements lay typically 10% from the measured ones, and within 25% four times in five, though small ones can be far off."}, "notes": ["The gradients are for atoms at rest. Vzz is the tensor's principal value of largest size. A coupling is the size of eQVzz/h, for the isotope's tabulated quadrupole moment Q (Stone, IAEA, INDC(NDS)-0833, 2021). The gradients are calculated with harder PAW data than usual, which can change the gradients at elements other than Pt by about a tenth.", "Spin–orbit coupling is left out, which can move the gradients at and beside Pt. In our tests it moved some heavy elements' by next to nothing, and Bi's in Bi₂Se₃ by over half.", "The gradient at Pt is what is left of large parts that cancel. In our repeats of gradients over 0.3 × 10²¹ V/m² that passed our other checks, our DFT code's and VASP's sizes differed by over a quarter at 3 of 36 sites of Pd and 12 of 55 of Pt."], "caution": "Some of these results are doubtful; see the notes after them.", "values": {"sites": {"Ba": {"Vzz_1e21_V_per_m2": 0.29, "asymmetry": 0.0, "isotope": "137Ba", "quadrupole_coupling_size_MHz": 1.64, "highest_NQR_line_MHz": 0.819}, "Zn": {"Vzz_1e21_V_per_m2": -5.7, "asymmetry": 0.02, "isotope": "67Zn", "quadrupole_coupling_size_MHz": 16.8, "highest_NQR_line_MHz": 5.04}}}, "structure": {"cell": {"a": 6.314, "c": 5.906}, "sites": [["Ba", "2d", "1/3", "2/3", 0.1665], ["Pt", "1a", 0, 0, 0], ["Zn", "6i", 0.1547, 0.8453, 0.6677]], "relaxed_in": "r²SCAN", "starting_structure": "a calculated one from the Alexandria database"}, "ground_state": {"method": "r²SCAN", "program": "our DFT code", "energy_above_hull_meV_per_atom": 134, "magnetic_order": "none"}, "notes_on_the_results": {"notes": ["At Pt, a coarser mesh of k-points changes the gradient by 18%.", "By Löwdin's projections, Pt's d orbitals hold 9.31 electrons, and dxy + dx²−y² − (dxz + dyz)/2 − dz² is 0.00, with z along the axis of Vzz. These counts move charge from anions to cations, so they compare only between sites with like neighbours, and to about 0.03 electron. A positive imbalance makes Vzz more positive, but uneven p orbitals, which aren't counted, often outweigh it.", "At Ba and Zn, a coarser mesh of k-points may change the gradient by up to a quarter, or by 0.04 × 10²¹ V/m² where it is small."]}, "run_times": {"this_property": ["Our DFT code, r²SCAN single point with electric field gradients, 2 runs (9 atoms, 800 eV cutoff): 31 s (2,250 k-points) and 32 s (1,125 k-points) on 16 vCPUs (AMD EPYC).", "Our DFT code, r²SCAN single point (9 atoms, 486 k-points): 22 s on 4 vCPUs (Intel Xeon).", "Together these used 18 vCPU-minutes."]}}